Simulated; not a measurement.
{"formula": "BaMg5Cu2", "space_group": "Immm", "property": "electric field gradients and quadrupole couplings", "method": {"name": "r²SCAN", "program": "dft", "known_error": "In our tests on 74 crystals, 83 quadrupole couplings of various elements lay typically 10% from the measured ones, and within 25% four times in five, though small ones can be far off."}, "notes": ["The gradients are for atoms at rest. Vzz is the tensor's principal value of largest size. A coupling is the size of eQVzz/h, for the isotope's tabulated quadrupole moment Q (Stone, IAEA, INDC(NDS)-0833, 2021). A site's number counts its element's sites in the structure's order."], "caution": "Some of these results are doubtful; see the notes after them.", "structure": {"cell": {"a": 4.338, "b": 8.167, "c": 10.705}, "sites": [["Ba", "2a", 0, 0, 0], ["Mg", "2d", 0.5, 0, 0.5], ["Mg", "8l", 0, 0.1846, 0.3359], ["Cu", "4j", 0.5, 0, 0.2552]], "relaxed_in": "r²SCAN", "starting_structure": "a calculated one from the Alexandria database"}, "values": {"sites": {"Ba": {"Vzz_1e21_V_per_m2": 6.11, "asymmetry": 0.83, "isotope": "137Ba", "quadrupole_coupling_size_MHz": 34.9, "highest_NQR_line_MHz": 19.3}, "Mg1": {"Vzz_1e21_V_per_m2": -1.51, "asymmetry": 0.03, "isotope": "25Mg", "quadrupole_coupling_size_MHz": 7.29, "highest_NQR_line_MHz": 2.19}, "Mg2": {"Vzz_1e21_V_per_m2": 0.83, "asymmetry": 0.95, "isotope": "25Mg", "quadrupole_coupling_size_MHz": 3.97, "highest_NQR_line_MHz": 1.06}, "Cu": {"Vzz_1e21_V_per_m2": -0.87, "asymmetry": 0.32, "Vzz_axis": "along b", "isotope": "63Cu", "quadrupole_coupling_size_MHz": 4.65, "highest_NQR_line_MHz": 2.36}}}, "ground_state": {"method": "r²SCAN", "program": "dft", "energy_above_hull_meV_per_atom": 50, "magnetic_order": "none"}, "notes_on_the_results": {"notes": ["By Löwdin's projections, Cu's d orbitals hold 9.86 electrons, and dxy + dx²−y² − (dxz + dyz)/2 − dz² is 0.00, with z along the axis of Vzz. These counts move charge from anions to cations, so they compare only between sites with like neighbours, and to about 0.03 electron. A positive imbalance makes Vzz more positive, but uneven p orbitals, which aren't counted, often outweigh it.", "At Ba, Mg1 and Mg2, a coarser mesh of k-points may change the gradient by up to a quarter, or by 0.04 × 10²¹ V/m² where it is small.", "Where the asymmetry is near 1, Vzz's sign and axis say little."]}, "run_times": {"this_property": ["r²SCAN single point with electric field gradients, 2 runs (8 atoms): 11 s (1,080 k-points) and 16 s (2,160 k-points) on 16 vCPUs (AMD EPYC).", "r²SCAN single point (8 atoms, 540 k-points): 24 s on 4 vCPUs (AMD EPYC).", "Together these used 8.8 vCPU-minutes."]}}